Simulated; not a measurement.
{"formula": "Pd7Au2", "space_group": "P-31m", "property": "Bader charges", "method": {"name": "r²SCAN, with Bader's analysis of the density", "program": "our DFT code", "known_error": "In our tests on over 100 crystals, our DFT code's and VASP's mean charges of an element differed by 0.01 e in the median, and by about 0.3 e at most, in perchlorates, where our DFT code's match a calculation with all the electrons."}, "notes": ["A Bader charge is not an oxidation state: in a salt it's usually smaller, and in an alloy it also counts how the atoms share the space.", "Our own script averages the atoms' charges, and gives any maximum of the density on a bond between two like atoms of a non-metal or metalloid to those atoms.", "Electrons between the atoms, as in an electride, count as an atom's unless the density has a maximum there.", "The values leave out spin–orbit coupling."], "caution": "The crystal's structure or ground state is in some doubt; see the notes after the results.", "values": {"mean_charges_e": {"Pd": 0.03, "Au": -0.1}, "mean_basin_volumes_Å3": {"Pd": 15.1, "Au": 16.9}}, "structure": {"cell": {"a": 4.844, "c": 6.874}, "sites": [["Pd", "1a", 0, 0, 0], ["Pd", "6k", 0.3319, 0, 0.3368], ["Au", "2c", "1/3", "2/3", 0]], "relaxed_in": "r²SCAN", "starting_structure": "a calculated one from the Alexandria database"}, "ground_state": {"method": "r²SCAN", "program": "our DFT code", "energy_above_hull_meV_per_atom": 17, "magnetic_order": "ferromagnetic", "kind_of_order_is_decided_in_this_method": false}, "notes_on_the_results": {"notes": ["The remaining notes are on the crystal's structure and ground state.", "The magnetic order is undecided, since the lowest states are too close to rank with confidence. DFT often gives a metal weak moments that the real one lacks, so this one's may not be real."]}, "run_times": {"this_property": ["Our DFT code, r²SCAN single point with Bader charges (9 atoms, 648 k-points, spin-polarised): 27 s on 16 vCPUs (AMD EPYC)."]}}